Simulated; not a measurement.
{"formula": "Ca2YbTaO6", "space_group": "Pc", "property": "relaxed structure and formation energy", "method": {"name": "r²SCAN", "program": "our DFT code", "known_error": "On oxides and halides in our tests, it missed measured formation enthalpies by 0.07 eV per atom and volumes by 1% on average. Its competing phases and elements may have used any of our builds. Put on one zero, their energies agreed within 0.13 meV per atom in nine of ten, but about one magnetic run in fifty ended in another state."}, "notes": ["The values with spin–orbit coupling rest on a further run, with no atom moved and the spins started along c. All the others leave it out. In our tests on six compounds, our DFT code and VASP differed by 0.01 eV per atom on average in the coupling's effect on the formation energy.", "The hull is built from a list of measured and predicted phases of these elements, in the same method. Most of those were relaxed by a learned potential and then loosely by DFT, which in a few left the potential's cell as it was.", "In our tests the cohesive energies of 22 transition metals missed by 0.4 eV per atom on average, and a compound carries its elements' errors in proportion.", "A label such as Ca1 counts that element's sites, in the structure's order.", "The formation energy is relative to fcc Ca, fcc Yb, bcc Ta and O₂ molecules.", "Our list of phases has no other structure of this formula, so none was compared.", "r²SCAN binds trivalent Yb too weakly, by about 0.6 eV for each Yb atom beyond its usual error, and divalent YbCl₂ by 0.4, in our tests against measurement. It also puts Yb's filled 4f levels too high, which narrows the gap of a compound of divalent Yb or closes it.", "Beside the open 4f shell of trivalent Ce, Eu or Yb, the gap in r²SCAN usually opens at the 4f levels, and was 4 to 8 times too narrow in our tests on five oxides.", "With spin–orbit coupling a gap in r²SCAN is usually too narrow, so it needn't be nearer the real one than the gap without.", "r²SCAN can choose the wrong magnetic order, or give one to a crystal that really has none."], "caution": "Some of these results are doubtful; see the notes after them.", "values": {"formation_energy_eV_per_atom": -3.343, "energy_above_hull_meV_per_atom": 31, "cohesive_energy_eV_per_atom": 6.46, "band_gap_eV": 0.97, "gap_is_direct": false, "least_direct_gap_eV": 0.99, "density_g_per_cm3": 6.8, "volume_Å3_per_atom": 12.95, "magnetic_order": "ferromagnetic", "kind_of_order_is_decided_in_this_method": false, "net_moment_μB_per_formula_unit": 1.0, "formation_energy_with_spin_orbit_eV_per_atom": -3.354, "band_gap_with_spin_orbit_eV": 0.76, "dimensions_of_bonding": 3, "is_polar": true, "nearest_neighbours_Å": {"Ta–O": 1.97, "Yb–O": 2.17, "Ca–O": 2.24}, "neighbours": {"Ca1": "8 O at 2.31 to 2.99 Å [1 more O at 3.39 Å]", "Ca2": "6 O at 2.24 to 2.42 Å [CaO₆ octahedron, angles 77 to 105°]", "Yb": "6 O at 2.17 to 2.40 Å [1 more O at 3.10 Å]", "Ta": "6 O at 1.97 to 2.04 Å [TaO₆ octahedron, angles 83 to 99°]", "O1, O3, O5 and O6": "1 Ta at 1.97 to 2.04 Å, 2 Ca at 2.28 to 2.42 Å and 1 Yb at 2.17 to 2.40 Å", "O2": "1 Ta at 1.99 Å, 1 Yb at 2.19 Å and 3 Ca (1 at 2.24, 1 at 2.57 and 1 at 2.99 Å)", "O4": "1 Ta at 2.02 Å, 1 Yb at 2.24 Å and 3 Ca (1 at 2.33, 1 at 2.85 and 1 at 2.86 Å)"}, "shortest_distances_of_other_pairs_Å": {"Ca–Yb": 3.18, "Ca–Ta": 3.23, "Yb–Ta": 3.29, "Ca–Ca": 3.31}, "lowest_mixture_of_other_formulas": [{"formula": "Ca4Ta2O9", "space_group": "P2_1/c", "share_of_atoms": 0.75, "formation_energy_eV_per_atom": -3.342, "structure_is_from": "the Materials Project"}, {"formula": "Yb2O3", "space_group": "Ia-3", "share_of_atoms": 0.25, "formation_energy_eV_per_atom": -3.469, "structure_is_from": "the Materials Project"}], "energy_above_that_mixture_meV_per_atom": 31}, "structure": {"cell": {"a": 5.53, "b": 5.804, "c": 9.725, "beta": 123.92}, "sites": [["Ca", "2a", 0, 0.2013, 0], ["Ca", "2a", 0.2331, 0.2548, 0.7469], ["Yb", "2a", 0.4528, 0.3013, 0.4771], ["Ta", "2a", 0.7395, 0.2376, 0.2541], ["O", "2a", 0.0163, 0.4972, 0.8466], ["O", "2a", 0.0975, 0.0584, 0.3224], ["O", "2a", 0.3963, 0.3974, 0.2208], ["O", "2a", 0.5245, 0.0652, 0.679], ["O", "2a", 0.6273, 0.3281, 0.0307], ["O", "2a", 0.8297, 0.1737, 0.4849]], "relaxed_in": "r²SCAN", "before_relaxation": {"source": "a guess, made by putting other elements into another crystal's structure, and relaxing or resizing it with learned potentials", "space_group": "Pc", "cell": {"a": 5.537, "b": 5.814, "c": 9.758, "beta": 124.01}, "sites": [["Ca", "2a", 0, 0.2005, 0], ["Ca", "2a", 0.2329, 0.2559, 0.7474], ["Yb", "2a", 0.453, 0.2998, 0.4768], ["Ta", "2a", 0.7394, 0.2369, 0.2549], ["O", "2a", 0.0176, 0.4985, 0.8483], ["O", "2a", 0.0969, 0.0564, 0.324], ["O", "2a", 0.3957, 0.3942, 0.2232], ["O", "2a", 0.5261, 0.0672, 0.6801], ["O", "2a", 0.6254, 0.3294, 0.0318], ["O", "2a", 0.8291, 0.1735, 0.4854]]}}, "notes_on_the_results": {"notes": ["DFT reaches this structure both by itself and after a learned potential has taken the relaxation's first steps. No distortion of lower symmetry was looked for, except any that an order of spins or orbitals brings, so the crystal may be unstable against one.", "The lowest orders that were compared lie within 1 meV per magnetic atom of each other, so in this method the crystal would order only below about 10 K, if at all, unless other pairs of spins couple more strongly.", "Through its 8 O, Ca1 shares faces with 1 Ca and 1 Ta, edges with 2 Ca, 2 Yb and 2 Ta, and corners with 5 Ca, 4 Yb and 1 Ta. Through its 6 O, Ca2 shares faces with 1 Ca and 1 Yb, edges with 2 Ca, and corners with 1 Ca (Ca–O–Ca 108°), 3 Yb and 6 Ta. Through its 6 O, Yb shares a face with 1 Ca, edges with 2 Ca and 2 Ta, and corners with 7 Ca and 2 Ta. Through its 6 O, Ta shares a face with 1 Ca, edges with 2 Ca and 2 Yb, and corners with 7 Ca and 2 Yb.", "The relaxed crystal is itself among the listed phases, one built by analogy with a form of Ca₂NdTaO₆.", "The magnetic order is undecided, since the lowest states are too close to rank with confidence.", "The band gap is indirect, from the zone-boundary point k = (0.5, 0, 0) to the zone-boundary point k = (0, 0.5, 0). Both edges of the gap belong to the minority spin. The least direct gap within one spin lies at the zone-boundary point k = (0.5, 0, 0). Here k is in the reciprocal axes of the conventional cell."]}, "run_times": {"relaxation_and_ground_state": ["The learned potential PET-MAD, first guess at the structure, which DFT may not use (20 atoms): 19 s on 4 vCPUs (AMD EPYC).", "Our DFT code, r²SCAN single point, 3 runs (20 atoms): from 28 s (72 k-points, light settings) to 62 s (36 k-points, spin-polarised) on 4 vCPUs (Intel Xeon), summing to 2.5 min.", "Our DFT code, r²SCAN single point, 19 runs (spin-polarised): from 21 s (20 atoms, 72 k-points, light settings) to 1.7 min (20 atoms, 150 k-points) on 16 vCPUs (Intel Xeon), summing to 18 min.", "Our DFT code, r²SCAN relaxation, 3 runs (20 atoms, spin-polarised): from 18 s (24 k-points, 4 steps) to 59 s (72 k-points, 7 steps) on 16 vCPUs (Intel Xeon), summing to 1.7 min.", "Our DFT code, r²SCAN single point with band energies, 4 runs (20 atoms, spin-polarised): from 27 s (54 k-points, bands at 18 k-points) to 1.8 min (150 k-points, bands at 165 k-points) on 16 vCPUs (Intel Xeon), summing to 4.5 min.", "Our DFT code, r²SCAN+SOC single point with band energies, 2 runs (20 atoms, 54 k-points): 95 s (bands at 18 k-points) and 1.8 min (with a search for the band edges over many further k-points) on 16 vCPUs (Intel Xeon).", "Together these used 7.6 vCPU-hours."]}}